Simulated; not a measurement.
{"formula": "BaYSe2", "space_group": "R3m", "property": "optical response and colour of a metal", "method": {"name": "r²SCAN+rVV10", "program": "dft", "known_error": "In our tests on 21 metals, its reflectance near 633 nm missed the measured one by 4 percentage points in the median, but by 19 to 28 in copper, TiN and AuAl₂, and in an earlier test by 38 in VN."}, "notes": ["The spectrum is that of independent particles, without local fields or spin–orbit coupling. The free electrons' damping isn't calculated, but taken as 0.1 eV. The transitions between bands are smeared by 0.1 eV, and their lifetimes, which would smooth peaks and dips, are left out.", "A reflectance is a flat surface's at normal incidence, and the colour is that of its mirror reflection in daylight. They and ε are means over polarisations. The film is free-standing and has that mean ε, and the sunlight is AM1.5G. The sphere is far smaller than the wavelength, and a value for a range is a mean over photon energy. The dip is the lowest clear local minimum from 390 to 750 nm, and its place is only rough.", "The lowest plasmon is taken as the first energy at which ε₁ rises through zero with an ε₂ under 2, or under 5 if that zero is sharp. The strongest peak of energy loss can lie far higher."], "caution": "The crystal's structure or ground state is in some doubt; see the notes after the results.", "values": {"unscreened_plasma_energy_of_free_electrons_eV": 3.37, "least_unscreened_plasma_energy_over_polarisations_eV": 2.48, "polarisation_of_plasmon_and_onset": "across c", "lowest_plasmon_eV": 1.79, "interband_onset_eV": 0.47, "width_of_clear_window_above_plasmon_eV": 0.0, "reflectance_percent": {"450 nm": 13, "550 nm": 8, "633 nm": 8, "650 nm": 11}, "permittivity_at_633_nm": {"ε1": 1.0, "ε2": 1.5}, "dip_in_reflectance": {"wavelength_nm": 600, "reflectance_percent": 7}, "interband_ε2": {"0.5 eV": 1.4, "0.75 eV": 17, "1 eV": 10, "1.25 eV": 5.7, "1.5 eV": 3.3, "2 eV": 1.3, "3 eV": 0.94, "5 eV": 5.1}, "colour_CIELAB": {"L*": 36, "a*": 0, "b*": -12, "C*": 12}, "sunlight_absorbed_by_an_opaque_piece_percent": 65, "daylight_through_a_10_nm_film_percent": 86, "width_of_hyperbolic_range_eV": 0.15, "absorption_of_a_small_sphere_in_water_um2_per_um3": {"400 to 700 nm": 9.3, "700 to 1350 nm": 25}, "mean_interband_ε2_from_800_to_2500_nm": 8.2}, "structure": {"cell": {"a": 4.171, "c": 22.969}, "sites": [["Ba", "3a", 0, 0, 0], ["Y", "3a", 0, 0, 0.1726], ["Se", "3a", 0, 0, 0.5744], ["Se", "3a", 0, 0, 0.7665]], "relaxed_in": "r²SCAN+rVV10", "starting_structure": "a calculated one from the Alexandria database"}, "ground_state": {"method": "r²SCAN+rVV10", "program": "dft", "energy_above_hull_meV_per_atom": 74, "magnetic_order": "none"}, "notes_on_the_results": {"notes": ["The free electrons' plasma energy is 3.37 eV (3.7 across c and 2.5 along c). The plasmon is given for light polarised across c, where the crystal conducts best. With the transitions between bands, the lowest plasmon lies at 1.79 eV, where that polarisation's ε₁ rises through zero and ε₂, with the free electrons' part, is 1.7. By axis, the lowest plasmons are: 1.79 eV across c and none under 8 eV (a zero at 0.48 eV is too damped) along c.", "Up to 8 eV, the mean ε₂ of the transitions between bands has local peaks of 18 at 0.8 eV, 1.6 at 2.6 eV and 8.7 at 6.4 eV. For light polarised across c, the ε₂ of the transitions between bands first reaches 1 at 0.47 eV. It is over 1 at the plasmon, so no clear window, in which it would stay under 1, opens there.", "At 633 nm, depending on the polarisation, it reflects 6% across c and 13% along c, a contrast of 6 points by the unrounded values.", "Between 0.5 and 5 eV, a small sphere of it in water absorbs with its most prominent peak at 1.48 eV, where its cross-section for each volume is 44 μm² per μm³ and ε is −2.6 + 2.7i. The sphere's plasmon needs ε₁ near −3.5 and a small ε₂.", "From 0.52 eV to 0.67 eV the crystal is hyperbolic: ε₁ is negative for one polarisation and positive for another, and in both larger in size than ε₂. The loss matters least at 0.60 eV, where ε is −25 + 9.9i across c and 19 + 9.9i along c. Its lower end is set by the positive ε₁, and just beyond it ε is 4.5 + 6.0i along c. Its upper end is set by the positive ε₁, and just beyond it ε is 25 + 26i along c.", "The remaining notes are on the crystal's structure and ground state.", "Another structure of this formula, one from Alexandria in space group R-3m, lies 67 meV per atom below the crystal."]}, "run_times": {"this_property": ["r²SCAN+rVV10 single point with independent-particle optics (4 atoms, 578 k-points, 289-point k-mesh for the optics, 69 bands, k·p interpolation between the k-points): 36 s on 4 vCPUs (Intel Xeon)."]}}